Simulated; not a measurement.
{"series": "Fluorite oxides with 1 Ti on cation sites, in a cell of 32 formula units, stress-free", "what_changes": "the host", "about": "These values are gathered from the members' own records, and the series may have further members that aren't given here. A pair of members is compared in the methods that have both. The methods disagree on it if two put it in opposite orders, each by more than any stated margin, and it's otherwise too close to tell if one is within that margin. Signs are counted likewise. A percentage is null where the mean size is within the margin. Agreement between methods doesn't show that they're right.", "quantities": [{"quantity": "the monoclinic (P2₁/c) phase's energy over the polar phase's, in meV per formula unit", "methods_and_checks": ["DFT, from structures that the learned potential PET-MAD proposed. Each semilocal functional has its own relaxations, and any other method is a single point on those of r²SCAN+rVV10. The nearest checks against measurements follow, for r²SCAN+rVV10. The tetragonal phase's energy over the monoclinic's at 0 K, against the heats of that change in hot HfO2 and ZrO2: 28% too high on 2 values (mark 30%); the change is 98% off. This missed our marks. Whether the dopants with which one lab found a high remanent polarisation (Y, La, Sr, Ba, Nd, Sm and Er) favour polar over monoclinic HfO2, at 6.25%, more than those with a low one (Al, Ga, In, Mg, Co and Ni): 42 of 42 pairs go the right way. This met our marks. The order within either group wasn't tested. Which way HfO2's phases move with more Y, Sr, Ba, Mg or Ce, against experiment: 5 of 6 go the right way. This met our marks. The wrong one is Mg's."], "members": [{"member": "Hf0.5Zr0.5O2", "r²SCAN+rVV10": -40.2, "r²SCAN": -56.7, "PBEsol": -58.0, "LDA": -45.9, "HSE06": -67.0}, {"member": "HfO2", "r²SCAN+rVV10": -46.2, "r²SCAN": -63.4, "PBEsol": -62.7, "LDA": -51.7, "HSE06": -71.3}, {"member": "ZrO2", "r²SCAN+rVV10": -35.5, "r²SCAN": -51.3, "PBEsol": -54.2, "LDA": -41.3, "HSE06": -63.1}, {"member": "Hf0.75Zr0.25O2", "r²SCAN+rVV10": -43.4, "r²SCAN": -60.3, "PBEsol": -60.6, "LDA": -49.0, "HSE06": -69.4}, {"member": "Hf0.25Zr0.75O2", "r²SCAN+rVV10": -37.3, "r²SCAN": -53.4, "PBEsol": -55.6, "LDA": -43.0, "HSE06": -64.6}], "agreement": {"margin": 2.0, "all methods": {"on_each_member's_sign": {"agree": 5, "disagree": 0}, "on_each_pair's_order": {"agree": 8, "disagree": 0, "too_close_to_tell": 2}}, "r²SCAN against r²SCAN+rVV10": {"on_each_member's_sign": {"agree": 5, "disagree": 0}, "on_each_pair's_order": {"agree": 9, "disagree": 0, "too_close_to_tell": 1}, "mean_difference": -16.5, "mean_absolute_difference_as_percent_of_the_mean_size": 40.7, "mean_absolute_difference_in_changes_between_members_as_percent_of_their_mean_size": 13.1}, "PBEsol against r²SCAN+rVV10": {"on_each_member's_sign": {"agree": 5, "disagree": 0}, "on_each_pair's_order": {"agree": 9, "disagree": 0, "too_close_to_tell": 1}, "mean_difference": -17.7, "mean_absolute_difference_as_percent_of_the_mean_size": 43.7, "mean_absolute_difference_in_changes_between_members_as_percent_of_their_mean_size": 20.0}, "LDA against r²SCAN+rVV10": {"on_each_member's_sign": {"agree": 5, "disagree": 0}, "on_each_pair's_order": {"agree": 9, "disagree": 0, "too_close_to_tell": 1}, "mean_difference": -5.66, "mean_absolute_difference_as_percent_of_the_mean_size": 14.0, "mean_absolute_difference_in_changes_between_members_as_percent_of_their_mean_size": 2.5}, "HSE06 against r²SCAN+rVV10": {"on_each_member's_sign": {"agree": 5, "disagree": 0}, "on_each_pair's_order": {"agree": 8, "disagree": 0, "too_close_to_tell": 2}, "mean_difference": -26.6, "mean_absolute_difference_as_percent_of_the_mean_size": 65.5, "mean_absolute_difference_in_changes_between_members_as_percent_of_their_mean_size": 22.9}}}, {"quantity": "the tetragonal (P4₂/nmc) phase's energy over the polar phase's, in meV per formula unit", "methods_and_checks": ["DFT, from structures that the learned potential PET-MAD proposed. Each semilocal functional has its own relaxations, and any other method is a single point on those of r²SCAN+rVV10. The nearest checks against measurements follow, for r²SCAN+rVV10. The tetragonal phase's energy over the monoclinic's at 0 K, against the heats of that change in hot HfO2 and ZrO2: 28% too high on 2 values (mark 30%); the change is 98% off. This missed our marks. Whether the dopants with which one lab found a high remanent polarisation (Y, La, Sr, Ba, Nd, Sm and Er) favour polar over monoclinic HfO2, at 6.25%, more than those with a low one (Al, Ga, In, Mg, Co and Ni): 42 of 42 pairs go the right way. This met our marks. The order within either group wasn't tested. Which way HfO2's phases move with more Y, Sr, Ba, Mg or Ce, against experiment: 5 of 6 go the right way. This met our marks. The wrong one is Mg's."], "members": [{"member": "Hf0.5Zr0.5O2", "r²SCAN+rVV10": 46.3, "r²SCAN": 47.8, "PBEsol": 43.9, "LDA": 34.2, "HSE06": 45.1}, {"member": "HfO2", "r²SCAN+rVV10": 72.8, "r²SCAN": 72.9, "PBEsol": 67.8, "LDA": 62.7, "HSE06": 66.6}, {"member": "ZrO2", "r²SCAN+rVV10": 21.1, "r²SCAN": 24.0, "PBEsol": 21.2, "LDA": 6.9, "HSE06": 24.8}, {"member": "Hf0.75Zr0.25O2", "r²SCAN+rVV10": 59.0, "r²SCAN": 59.7, "PBEsol": 55.5, "LDA": 48.2, "HSE06": 55.6}, {"member": "Hf0.25Zr0.75O2", "r²SCAN+rVV10": 33.3, "r²SCAN": 35.6, "PBEsol": 32.2, "LDA": 20.3, "HSE06": 34.5}], "agreement": {"margin": 2.0, "all methods": {"on_each_member's_sign": {"agree": 5, "disagree": 0}, "on_each_pair's_order": {"agree": 10, "disagree": 0}}, "r²SCAN against r²SCAN+rVV10": {"on_each_member's_sign": {"agree": 5, "disagree": 0}, "on_each_pair's_order": {"agree": 10, "disagree": 0}, "mean_difference": 1.5, "mean_absolute_difference_as_percent_of_the_mean_size": 3.2, "mean_absolute_difference_in_changes_between_members_as_percent_of_their_mean_size": 5.6}, "PBEsol against r²SCAN+rVV10": {"on_each_member's_sign": {"agree": 5, "disagree": 0}, "on_each_pair's_order": {"agree": 10, "disagree": 0}, "mean_difference": -2.38, "mean_absolute_difference_as_percent_of_the_mean_size": 5.2, "mean_absolute_difference_in_changes_between_members_as_percent_of_their_mean_size": 9.8}, "LDA against r²SCAN+rVV10": {"on_each_member's_sign": {"agree": 5, "disagree": 0}, "on_each_pair's_order": {"agree": 10, "disagree": 0}, "mean_difference": -12.0, "mean_absolute_difference_as_percent_of_the_mean_size": 25.9, "mean_absolute_difference_in_changes_between_members_as_percent_of_their_mean_size": 8.1}, "HSE06 against r²SCAN+rVV10": {"on_each_member's_sign": {"agree": 5, "disagree": 0}, "on_each_pair's_order": {"agree": 10, "disagree": 0}, "mean_difference": -1.18, "mean_absolute_difference_as_percent_of_the_mean_size": 6.8, "mean_absolute_difference_in_changes_between_members_as_percent_of_their_mean_size": 18.9}}}, {"quantity": "the polar phase's gap, in eV", "methods_and_checks": ["DFT, from structures that the learned potential PET-MAD proposed. Each semilocal functional has its own relaxations, and any other method is a single point on those of r²SCAN+rVV10. The gap counts a defect's level. The nearest checks against measurements follow. The HSE06 gap, against a film of Hf0.5Zr0.5O2: 6% too high on 1 value (mark 10%). This met our marks."], "members": [{"member": "Hf0.5Zr0.5O2", "r²SCAN+rVV10": 3.41, "r²SCAN": 3.41, "PBEsol": 3.03, "LDA": 3.05, "HSE06": 4.69}, {"member": "HfO2", "r²SCAN+rVV10": 3.39, "r²SCAN": 3.39, "PBEsol": 3.02, "LDA": 3.04, "HSE06": 4.69}, {"member": "ZrO2", "r²SCAN+rVV10": 3.43, "r²SCAN": 3.44, "PBEsol": 3.04, "LDA": 3.06, "HSE06": 4.7}, {"member": "Hf0.75Zr0.25O2", "r²SCAN+rVV10": 3.37, "r²SCAN": 3.37, "PBEsol": 3.0, "LDA": 3.03, "HSE06": 4.66}, {"member": "Hf0.25Zr0.75O2", "r²SCAN+rVV10": 3.42, "r²SCAN": 3.43, "PBEsol": 3.03, "LDA": 3.06, "HSE06": 4.69}], "agreement": {"margin": 0.03, "all methods": {"on_each_member's_sign": {"agree": 5, "disagree": 0}, "on_each_pair's_order": {"agree": 0, "disagree": 0, "too_close_to_tell": 10}}, "r²SCAN against r²SCAN+rVV10": {"on_each_member's_sign": {"agree": 5, "disagree": 0}, "on_each_pair's_order": {"agree": 4, "disagree": 0, "too_close_to_tell": 6}, "mean_difference": 0.004, "mean_absolute_difference_as_percent_of_the_mean_size": 0.1, "mean_absolute_difference_in_changes_between_members_as_percent_of_their_mean_size": null}, "PBEsol against r²SCAN+rVV10": {"on_each_member's_sign": {"agree": 5, "disagree": 0}, "on_each_pair's_order": {"agree": 1, "disagree": 0, "too_close_to_tell": 9}, "mean_difference": -0.38, "mean_absolute_difference_as_percent_of_the_mean_size": 11.2, "mean_absolute_difference_in_changes_between_members_as_percent_of_their_mean_size": null}, "LDA against r²SCAN+rVV10": {"on_each_member's_sign": {"agree": 5, "disagree": 0}, "on_each_pair's_order": {"agree": 0, "disagree": 0, "too_close_to_tell": 10}, "mean_difference": -0.356, "mean_absolute_difference_as_percent_of_the_mean_size": 10.5, "mean_absolute_difference_in_changes_between_members_as_percent_of_their_mean_size": null}, "HSE06 against r²SCAN+rVV10": {"on_each_member's_sign": {"agree": 5, "disagree": 0}, "on_each_pair's_order": {"agree": 1, "disagree": 0, "too_close_to_tell": 9}, "mean_difference": 1.28, "mean_absolute_difference_as_percent_of_the_mean_size": 37.7, "mean_absolute_difference_in_changes_between_members_as_percent_of_their_mean_size": null}}}, {"quantity": "the barrier to uniform reversal by the tetragonal structure, in meV per formula unit", "methods_and_checks": ["DFT, from structures that the learned potential PET-MAD proposed. Each semilocal functional has its own relaxations, and any other method is a single point on those of r²SCAN+rVV10. A barrier is its top over the starting state, so it leaves out the larger climb from any lower structure on the way. Barriers have no measured values. The nearest checks against measurements follow, for r²SCAN+rVV10. The steepest slope of a uniform reversal's energy against its polarisation, on the route where it's least, against the coercive fields along c of (111) HfO2 films with Ce, Y or Zr: 7.7 times as large on 5 values (mark 50%). This missed our marks. Films switch by nuclei and moving walls."], "members": [{"member": "Hf0.5Zr0.5O2", "r²SCAN+rVV10": 56.2, "r²SCAN": 54.1, "PBEsol": 54.1, "LDA": 53.7, "HSE06": 51.9}, {"member": "HfO2", "r²SCAN+rVV10": 78.0, "r²SCAN": 75.5, "PBEsol": 73.0, "LDA": 74.3, "HSE06": 70.5}, {"member": "ZrO2", "r²SCAN+rVV10": 37.3, "r²SCAN": 35.2, "PBEsol": 37.5, "LDA": 36.8, "HSE06": 35.0}, {"member": "Hf0.75Zr0.25O2", "r²SCAN+rVV10": 65.8, "r²SCAN": 63.4, "PBEsol": 62.6, "LDA": 63.0, "HSE06": 60.4}, {"member": "Hf0.25Zr0.75O2", "r²SCAN+rVV10": 46.0, "r²SCAN": 44.0, "PBEsol": 45.2, "LDA": 44.4, "HSE06": 43.1}], "agreement": {"margin": 2.0, "all methods": {"on_each_member's_sign": {"agree": 5, "disagree": 0}, "on_each_pair's_order": {"agree": 10, "disagree": 0}}, "r²SCAN against r²SCAN+rVV10": {"on_each_member's_sign": {"agree": 5, "disagree": 0}, "on_each_pair's_order": {"agree": 10, "disagree": 0}, "mean_difference": -2.22, "mean_absolute_difference_as_percent_of_the_mean_size": 3.9, "mean_absolute_difference_in_changes_between_members_as_percent_of_their_mean_size": 1.3}, "PBEsol against r²SCAN+rVV10": {"on_each_member's_sign": {"agree": 5, "disagree": 0}, "on_each_pair's_order": {"agree": 10, "disagree": 0}, "mean_difference": -2.18, "mean_absolute_difference_as_percent_of_the_mean_size": 4.0, "mean_absolute_difference_in_changes_between_members_as_percent_of_their_mean_size": 12.6}, "LDA against r²SCAN+rVV10": {"on_each_member's_sign": {"agree": 5, "disagree": 0}, "on_each_pair's_order": {"agree": 10, "disagree": 0}, "mean_difference": -2.22, "mean_absolute_difference_as_percent_of_the_mean_size": 3.9, "mean_absolute_difference_in_changes_between_members_as_percent_of_their_mean_size": 7.5}, "HSE06 against r²SCAN+rVV10": {"on_each_member's_sign": {"agree": 5, "disagree": 0}, "on_each_pair's_order": {"agree": 10, "disagree": 0}, "mean_difference": -4.48, "mean_absolute_difference_as_percent_of_the_mean_size": 7.9, "mean_absolute_difference_in_changes_between_members_as_percent_of_their_mean_size": 12.7}}}, {"quantity": "the barrier to uniform reversal across the cation planes, in meV per formula unit", "methods_and_checks": ["DFT, from structures that the learned potential PET-MAD proposed. Each semilocal functional has its own relaxations, and any other method is a single point on those of r²SCAN+rVV10. A barrier is its top over the starting state, so it leaves out the larger climb from any lower structure on the way. Barriers have no measured values. The nearest checks against measurements follow, for r²SCAN+rVV10. The steepest slope of a uniform reversal's energy against its polarisation, on the route where it's least, against the coercive fields along c of (111) HfO2 films with Ce, Y or Zr: 7.7 times as large on 5 values (mark 50%). This missed our marks. Films switch by nuclei and moving walls."], "members": [{"member": "Hf0.5Zr0.5O2", "r²SCAN+rVV10": 140.4, "r²SCAN": 153.8, "PBEsol": 144.1, "LDA": 140.2, "HSE06": 172.6}, {"member": "HfO2", "r²SCAN+rVV10": 160.2, "r²SCAN": 174.0, "PBEsol": 162.5, "LDA": 158.6, "HSE06": 190.9}, {"member": "ZrO2", "r²SCAN+rVV10": 122.9, "r²SCAN": 136.3, "PBEsol": 128.0, "LDA": 124.0, "HSE06": 156.6}, {"member": "Hf0.75Zr0.25O2", "r²SCAN+rVV10": 149.9, "r²SCAN": 163.3, "PBEsol": 152.9, "LDA": 149.0, "HSE06": 181.4}, {"member": "Hf0.25Zr0.75O2", "r²SCAN+rVV10": 131.8, "r²SCAN": 145.1, "PBEsol": 136.1, "LDA": 132.3, "HSE06": 164.6}], "agreement": {"margin": 2.0, "all methods": {"on_each_member's_sign": {"agree": 5, "disagree": 0}, "on_each_pair's_order": {"agree": 10, "disagree": 0}}, "r²SCAN against r²SCAN+rVV10": {"on_each_member's_sign": {"agree": 5, "disagree": 0}, "on_each_pair's_order": {"agree": 10, "disagree": 0}, "mean_difference": 13.5, "mean_absolute_difference_as_percent_of_the_mean_size": 9.5, "mean_absolute_difference_in_changes_between_members_as_percent_of_their_mean_size": 1.1}, "PBEsol against r²SCAN+rVV10": {"on_each_member's_sign": {"agree": 5, "disagree": 0}, "on_each_pair's_order": {"agree": 10, "disagree": 0}, "mean_difference": 3.68, "mean_absolute_difference_as_percent_of_the_mean_size": 2.6, "mean_absolute_difference_in_changes_between_members_as_percent_of_their_mean_size": 7.4}, "LDA against r²SCAN+rVV10": {"on_each_member's_sign": {"agree": 5, "disagree": 0}, "on_each_pair's_order": {"agree": 10, "disagree": 0}, "mean_difference": -0.22, "mean_absolute_difference_as_percent_of_the_mean_size": 0.6, "mean_absolute_difference_in_changes_between_members_as_percent_of_their_mean_size": 7.3}, "HSE06 against r²SCAN+rVV10": {"on_each_member's_sign": {"agree": 5, "disagree": 0}, "on_each_pair's_order": {"agree": 10, "disagree": 0}, "mean_difference": 32.2, "mean_absolute_difference_as_percent_of_the_mean_size": 22.8, "mean_absolute_difference_in_changes_between_members_as_percent_of_their_mean_size": 7.9}}}, {"quantity": "the barrier on the lowest free path found, in meV per formula unit", "methods_and_checks": ["DFT, from structures that the learned potential PET-MAD proposed. Each semilocal functional has its own relaxations, and any other method is a single point on those of r²SCAN+rVV10. A barrier is its top over the starting state, so it leaves out the larger climb from any lower structure on the way. On a free path the rows of atoms needn't reverse in step, so its barrier depends on the cell's size. The main method is r²SCAN+rVV10. The other methods have only the saddle that is highest in the main one. Barriers have no measured values. The nearest checks against measurements follow, for r²SCAN+rVV10. The steepest slope of a uniform reversal's energy against its polarisation, on the route where it's least, against the coercive fields along c of (111) HfO2 films with Ce, Y or Zr: 7.7 times as large on 5 values (mark 50%). This missed our marks. Films switch by nuclei and moving walls."], "members": [{"member": "Hf0.5Zr0.5O2", "note": "Its rows are in step at its top.", "r²SCAN+rVV10": 53.7, "r²SCAN": 51.9, "PBEsol": 51.9, "LDA": 50.6}, {"member": "HfO2", "r²SCAN+rVV10": 60.2, "PBEsol": 59.0, "LDA": 58.3}, {"member": "ZrO2", "note": "Its rows are in step at its top.", "r²SCAN+rVV10": 35.8, "r²SCAN": 33.9, "PBEsol": 36.1, "LDA": 34.4, "HSE06": 33.1}, {"member": "Hf0.75Zr0.25O2", "r²SCAN+rVV10": 57.3, "PBEsol": 56.4, "LDA": 55.5}, {"member": "Hf0.25Zr0.75O2", "note": "Its rows are in step at its top.", "r²SCAN+rVV10": 43.9, "r²SCAN": 42.2, "PBEsol": 43.4, "LDA": 41.6, "HSE06": 41.1}]}, {"quantity": "the polarisation that reverses by the tetragonal structure, in μC/cm²", "methods_and_checks": ["DFT, from structures that the learned potential PET-MAD proposed. Each semilocal functional has its own relaxations, and any other method is a single point on those of r²SCAN+rVV10. The nearest checks against measurements follow, for r²SCAN+rVV10. The polarisation by the tetragonal route, against spontaneous ones inferred from Y-doped HfO2 films: 12% off on 3 values (mark 20%). This met our marks. That polarisation, against √3 times the remanent one of (111) HfO2 films with Ce, Y or Zr: 2.1 times as large on 5 values (mark 20%); the changes are 46% off; 2 of 2 go the right way. This missed our marks. A remanent value counts only the part of a film that is polar and switches."], "members": [{"member": "Hf0.5Zr0.5O2", "r²SCAN+rVV10": 53.7, "r²SCAN": 51.3, "PBEsol": 54.4, "LDA": 57.0}, {"member": "HfO2", "r²SCAN+rVV10": 54.1, "r²SCAN": 51.8, "PBEsol": 54.5, "LDA": 57.2}, {"member": "ZrO2", "r²SCAN+rVV10": 53.2, "r²SCAN": 50.5, "PBEsol": 54.1, "LDA": 56.6}, {"member": "Hf0.75Zr0.25O2", "r²SCAN+rVV10": 53.7, "r²SCAN": 51.6, "PBEsol": 54.4, "LDA": 57.1}, {"member": "Hf0.25Zr0.75O2", "r²SCAN+rVV10": 53.3, "r²SCAN": 50.9, "PBEsol": 54.2, "LDA": 56.7}], "agreement": {"margin": 0.3, "all methods": {"on_each_member's_sign": {"agree": 5, "disagree": 0}, "on_each_pair's_order": {"agree": 1, "disagree": 0, "too_close_to_tell": 9}}, "r²SCAN against r²SCAN+rVV10": {"on_each_member's_sign": {"agree": 5, "disagree": 0}, "on_each_pair's_order": {"agree": 7, "disagree": 0, "too_close_to_tell": 3}, "mean_difference": -2.38, "mean_absolute_difference_as_percent_of_the_mean_size": 4.4, "mean_absolute_difference_in_changes_between_members_as_percent_of_their_mean_size": 59.1}, "PBEsol against r²SCAN+rVV10": {"on_each_member's_sign": {"agree": 5, "disagree": 0}, "on_each_pair's_order": {"agree": 1, "disagree": 0, "too_close_to_tell": 9}, "mean_difference": 0.72, "mean_absolute_difference_as_percent_of_the_mean_size": 1.3, "mean_absolute_difference_in_changes_between_members_as_percent_of_their_mean_size": 54.5}, "LDA against r²SCAN+rVV10": {"on_each_member's_sign": {"agree": 5, "disagree": 0}, "on_each_pair's_order": {"agree": 5, "disagree": 0, "too_close_to_tell": 5}, "mean_difference": 3.32, "mean_absolute_difference_as_percent_of_the_mean_size": 6.2, "mean_absolute_difference_in_changes_between_members_as_percent_of_their_mean_size": 31.8}}}, {"quantity": "the polarisation that reverses across the cation planes, in μC/cm²", "methods_and_checks": ["DFT, from structures that the learned potential PET-MAD proposed. Each semilocal functional has its own relaxations, and any other method is a single point on those of r²SCAN+rVV10. The nearest checks against measurements follow, for r²SCAN+rVV10. The polarisation by the tetragonal route, against spontaneous ones inferred from Y-doped HfO2 films: 12% off on 3 values (mark 20%). This met our marks. That polarisation, against √3 times the remanent one of (111) HfO2 films with Ce, Y or Zr: 2.1 times as large on 5 values (mark 20%); the changes are 46% off; 2 of 2 go the right way. This missed our marks. A remanent value counts only the part of a film that is polar and switches."], "members": [{"member": "Hf0.5Zr0.5O2", "r²SCAN+rVV10": 67.7, "r²SCAN": 69.4, "PBEsol": 67.3, "LDA": 66.8}, {"member": "HfO2", "r²SCAN": 69.9, "PBEsol": 68.0, "LDA": 67.4}, {"member": "ZrO2", "r²SCAN+rVV10": 67.3, "r²SCAN": 69.3, "PBEsol": 66.9, "LDA": 66.3}, {"member": "Hf0.75Zr0.25O2", "r²SCAN+rVV10": 68.1, "r²SCAN": 69.6, "PBEsol": 67.6, "LDA": 67.1}, {"member": "Hf0.25Zr0.75O2", "r²SCAN+rVV10": 67.6, "r²SCAN": 69.4, "PBEsol": 67.2, "LDA": 66.6}]}]}